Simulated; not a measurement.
{"formula": "Sr3V2O6", "space_group": "P-1", "property": "band gap and magnetic moments under pressure", "method": {"name": "r²SCAN+U (U = 1 eV on V), from cells of slightly less and more volume with the shape and atoms relaxed, at 0 K", "program": "dft", "known_error": "In our tests of r²SCAN on nine mostly stiff crystals without moments, the gap's dE/d ln V was on average 1.0 eV from the measured one and its dE/dP 7 meV per GPa, though a soft crystal's error per GPa can be many times that, and those tests say nothing of a magnet's slopes."}, "notes": ["The remaining notes are on the crystal's structure and ground state.", "In our tests on oxides, the gap in r²SCAN with a U missed measured ones by 0.5 eV on average, and was about as often too wide as too narrow.", "r²SCAN+U can choose the wrong magnetic order, or give one to a crystal that really has none.", "With a U, an order of the d orbitals can distort a crystal far more than it really does."], "caution": "Some of these results are doubtful; see the notes after them.", "values": {"gap_slope_with_pressure_meV_per_GPa": null, "gap_slope_with_log_volume_eV": null, "least_direct_gap_slope_with_log_volume_eV": null, "log_moment_slope_with_log_volume": null, "hydrostatic_bulk_modulus_GPa": null}, "structure": {"cell": {"a": 6.612, "b": 6.648, "c": 6.663, "alpha": 93.15, "beta": 93.22, "gamma": 93.22}, "sites": [["Sr", "2i", 0.117, 0.7449, 0.3833], ["Sr", "2i", 0.2485, 0.6149, 0.8854], ["Sr", "2i", 0.3819, 0.1181, 0.7536], ["V", "1a", 0, 0, 0], ["V", "1h", 0.5, 0.5, 0.5], ["V", "2i", 0.2519, 0.2447, 0.2533], ["O", "2i", 0.0227, 0.8972, 0.7106], ["O", "2i", 0.0973, 0.2864, 0.9686], ["O", "2i", 0.2128, 0.4044, 0.5339], ["O", "2i", 0.2886, 0.9688, 0.0971], ["O", "2i", 0.4005, 0.528, 0.2132], ["O", "2i", 0.4769, 0.7904, 0.6019]], "relaxed_in": "r²SCAN+U (U = 1 eV on V)", "starting_structure": "a guess, made by putting other elements into another crystal's structure, and relaxing or resizing it with learned potentials"}, "ground_state": {"method": "r²SCAN+U", "program": "dft", "energy_above_hull_meV_per_atom": 0, "band_gap_eV": 1.08, "magnetic_order": "antiferromagnetic"}, "notes_on_the_results": {"notes": ["Under pressure the cell's shape doesn't follow smoothly, so the numbers that follow may be far off, and don't count as results. With 2% less and more volume (steps of 0.02 in ln V), and the shape and atoms relaxed, in the same magnetic order, the pressure changes by +2.58 and −2.35 GPa, which is a bulk modulus of 123 GPa. Each 1% of volume changes a by 0.41%, b by 0.33% and c by 0.27%, and the angles too. The r²SCAN+U gap changes by −9 meV when squeezed and by +10 meV when stretched, so dE/d ln V is 0.46 eV and dE/dP is −3.8 meV per GPa. The least direct gap changes by −7 meV when squeezed and by +9 meV when stretched, so its dE/d ln V is 0.39 eV and its dE/dP is −3.2 meV per GPa. The integral of the spin density's size, which is 0.38 μB per atom, changes by −0.26% when squeezed and by +0.26% when stretched, so d ln m/d ln V is 0.13.", "The remaining notes are on the crystal's structure and ground state.", "The crystal's structure is within 0.1 Å of space group C2/c.", "The crystal's relaxation began in space group R-3c with 22 atoms in the primitive cell, and didn't keep that symmetry.", "The lowest calculated mixture of competing phases rests on the fitted energy of V, with which that metal's compounds are usually off by 0.1 eV for each of its atoms, and seldom by over 0.3. Alloys and other metal-rich compounds of V are left out in r²SCAN+U, and one of them might lower the mixture."]}, "run_times": {"this_property": ["r²SCAN+U relaxation in a fixed cell, 11 runs (44 atoms, 64 k-points, spin-polarised): from 3.5 min (4 steps) to 11 min (9 steps) on 16 vCPUs (AMD EPYC), summing to 88 min.", "r²SCAN+U single point with band energies, 3 runs (44 atoms, 64 k-points, bands at 36 k-points, spin-polarised): 72 s to 3.8 min each on 16 vCPUs (AMD EPYC), summing to 6.2 min.", "Together these used 25 vCPU-hours."]}}